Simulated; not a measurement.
{"title": "Diffusion of C through RuAl, as an interstitial", "series": ["C in intermetallic compounds, between the sites", "Light impurities in RuAl, between the sites"], "method": "Plane-wave PAW DFT in VASP 6.6.1, in a neutral periodic cell of the ideal crystal, of fixed size, with no spin–orbit coupling. The supercells have no spin, though PBEsol tested the guest's main structures for a moment. The learned potentials PET-MAD-S 1.6 and PET-OMat-S 1.0 proposed structures and shaped the optimiser's steps, and give none of the values. r²SCAN relaxed them with quicker settings: a coarse 2×2×2 k-mesh, a smearing of 0.2 eV, a cutoff of 400 eV, and softer PAW datasets, some with fewer semicore shells. Those also gave the guest's force constants, by central differences with the host held still. Its final energies are single points at 500 eV, with the recommended or harder datasets, on a 5×5×5 mesh in the coarse mesh's density (Harris's energy), extrapolated from a smearing of 0.1 eV to none. For those each structure was given any symmetry that it had within 0.1 Å, and stretched to those datasets' lattice, which was relaxed at 800 eV. r²SCAN+rVV10, PBEsol and RPBE gave single points at those structures on the coarse mesh, stretched to each one's own lattice (for r²SCAN+rVV10 only to first order, by the pressure), and take r²SCAN's correction for the mesh and its force constants. Each relaxed its own gases and elements.", "search": "Between them the potentials found 8 forms and tried 86 paths. r²SCAN's runs on those that could matter numbered 5 for single points, 1 for relaxations and 2 for searches for saddles. Each new saddle that converged was followed down to its ends. Twenty random cases were searched again, harder and from another seed but with the same potentials. They gave no path that was over 0.02 eV (1%) lower. The guest may push out a host atom that stays near, but the crystal has no other defect. In a real film, grain boundaries are often much faster than the lattice.", "definitions": "A migration barrier is the highest saddle of the lowest path found on which the guest can travel without end in those directions, over its lowest form. Directions are on the conventional cell's three axes. The diffusivity is a lone interstitial's, from harmonic transition-state theory for each hop found, summed over the crystal's network of them. It counts only the guest's own vibrations, and leaves out the host's, tunnelling, recrossing, expansion, melting and changes of phase. The theory fails where a barrier is under a few kT, and an error of 0.1 eV is 0.75 decades at 400 °C. The activation energy and D₀ are those of the tangent to ln D against 1/kT. The permeability is the interstitials' steady flux times a film's thickness, with 1 bar of each named gas on one side and no guest on the other. It assumes a dilute solution, surfaces in equilibrium with the gases, and that no compound of the guest forms, so under a reactive gas it's only a coefficient, to be scaled down to the guest's real activity. A relaxation volume is the defect's swelling of the crystal at a fixed shape: the rise in the cell's pressure times its volume, over the bulk modulus for an even scaling of the perfect crystal. A free crystal's can differ much where the crystal is anisotropic or its atoms shift under pressure, and a small one even in sign. The strain energy is roughly what the even swelling would release, and hasn't been taken off.", "known_errors": "The main method was set against measurements of B, C, N or O in compounds: 1 of its activation energies was off by 8% (0.17 eV too high). That had too few cases for a verdict. Any other quantity here is unchecked. In tests, a still finer mesh moved barriers by up to 0.04 eV (3%) in eight cases, harder datasets at 600 eV by up to 0.01 eV (1%) in six, and a self-consistent density by as much in five. The fine mesh's own correction can be 0.2 eV (about 10%), so the path that the coarse one chose may not be quite the lowest. The cell's size wasn't tested. Relaxation volumes come from the coarse mesh, and were up to 12% off for five interstitials, and probably about 20% for copper's vacancy, though one doubtful test gave 50%. A hop that seemed to lie well under the highest had only one single point, which can miss its top.", "host": {"name": "RuAl", "structure": "CsCl type", "space_group": "Pm-3m (221)", "r²SCAN lattice constants, Å": [2.983, 2.983, 2.983], "r²SCAN bulk modulus, under a uniform stretch with no relaxation, GPa": 222, "supercell": "108 sites, about 13 Å or more from their images", "formation energy, eV per atom": {"r²SCAN": -0.72, "r²SCAN+rVV10": -0.71, "PBEsol": -0.63, "RPBE": -0.64}, "r²SCAN mean Bader charges, e": {"Ru": -2.05, "Al": 2.05}}, "traps": "In r²SCAN, the Al vacancy binds this guest by 1.09 eV. That vacancy isn't a plain one: when alone a host atom takes another element's site. Such traps lower the effective diffusivity, but not the steady permeation by interstitials.", "values": {"migration barrier in all three dimensions, eV": {"static": {"r²SCAN": 1.72, "r²SCAN+rVV10": 1.74, "PBEsol": 1.71, "RPBE": 1.54}, "with zero-point energies": {"r²SCAN": 1.68, "r²SCAN+rVV10": 1.71, "PBEsol": 1.67, "RPBE": 1.51}}, "agreement": "r²SCAN, r²SCAN+rVV10, PBEsol and RPBE put the lowest static barrier from 1.54 to 1.74 eV, a spread of 12% of r²SCAN's value.", "diffusivity": {"log₁₀ D, with D in m²/s": {"100 °C": {"r²SCAN": -29.4, "r²SCAN+rVV10": -29.7, "PBEsol": -29.3, "RPBE": -27.1}, "400 °C": {"r²SCAN": -19.1, "r²SCAN+rVV10": -19.2, "PBEsol": -19.0, "RPBE": -17.8}, "800 °C": {"r²SCAN": -14.2, "r²SCAN+rVV10": -14.3, "PBEsol": -14.1, "RPBE": -13.4}}, "activation energy at 400 °C, eV": {"r²SCAN": 1.73, "r²SCAN+rVV10": 1.76, "PBEsol": 1.72, "RPBE": 1.56}, "log₁₀ D₀ at 400 °C, with D₀ in m²/s": {"r²SCAN": -6.1, "r²SCAN+rVV10": -6.1, "PBEsol": -6.1, "RPBE": -6.2}}, "log₁₀ of the permeability, in atoms m⁻¹ s⁻¹": {"under CH₄ and H₂": {"100 °C": {"r²SCAN": -24.0, "r²SCAN+rVV10": -22.9, "PBEsol": -23.9, "RPBE": -23.4}, "400 °C": {"r²SCAN": -0.8, "r²SCAN+rVV10": -0.2, "PBEsol": -0.8, "RPBE": -0.5}, "800 °C": {"r²SCAN": 10.2, "r²SCAN+rVV10": 10.6, "PBEsol": 10.2, "RPBE": 10.4}}}}, "the lowest form, in r²SCAN": {"form": "The guest lies 1.49 Å from the nearest site, which is one of Al.", "guest's nearest atoms' distances, Å": {"Al": [1.92, 1.92], "Ru": [2.03, 2.03, 2.03, 2.03]}, "guest's Bader charge, e": -1.53, "guest's Bader volume, Å³": 9.5, "quanta of the guest's vibrations, meV": [68, 68, 106], "relaxation volume, Å³": 8.6, "strain energy of the fixed cell, eV": 0.04, "atoms around the guest (x y z from it, Å)": "Al 0.00 0.00 -1.92; Al 0.00 0.00 1.92; Ru -1.43 -1.43 0.00; Ru 1.43 1.43 0.00; Ru 1.43 -1.43 0.00; Ru -1.43 1.43 0.00; Al -2.99 0.00 1.53; Al 0.00 -2.99 1.53; Al 2.99 0.00 -1.53; Al 0.00 2.99 -1.53; Al 2.99 0.00 1.53; Al 0.00 2.99 1.53; Al -2.99 0.00 -1.53; Al 0.00 -2.99 -1.53"}, "the highest saddle for travel in all three dimensions, in r²SCAN": {"on a hop in which": "the guest moves 1.49 Å", "form": "The guest lies 1.58 Å from the nearest site, which is one of Ru.", "guest's nearest atoms' distances, Å": {"Ru": [1.82, 1.82], "Al": [2.04, 2.04]}, "guest's Bader charge, e": -1.39, "guest's Bader volume, Å³": 10.4, "quanta of the guest's vibrations across the path, meV": [66, 113], "relaxation volume, Å³": 10.9, "strain energy of the fixed cell, eV": 0.06, "atoms around the guest (x y z from it, Å)": "Ru -0.54 1.73 0.00; Ru -0.54 -1.73 0.00; Al 1.06 0.00 1.75; Al 1.06 0.00 -1.75; Al -2.02 0.00 -1.52; Al -2.02 0.00 1.52; Ru 2.40 -1.47 0.00; Ru 2.40 1.47 0.00; Ru -0.54 -1.52 -2.99; Ru -0.54 1.52 2.99; Ru -0.54 -1.52 2.99; Ru -0.54 1.52 -2.99"}, "path": {"about": "These hops can be repeated without end, with any steps between forms that differ by under 0.35 Å, which are taken to have no barrier and aren't listed. Energies here are r²SCAN's with the quicker settings, which can be 0.1 eV or more off, over form A, which is the lowest. A form with no energy wasn't fully relaxed in DFT, and its shape may be a learned potential's.", "forms": {"A": {"energy, eV": 0.0, "form": "The guest lies 1.49 Å from the nearest site, which is one of Al.", "guest's nearest atoms' distances, Å": {"Al": [1.92, 1.92], "Ru": [2.03, 2.03, 2.03, 2.03]}}, "B": {"energy, eV": null, "form": "The guest lies 1.49 Å from the nearest site, which is one of Ru.", "guest's nearest atoms' distances, Å": {"Ru": [1.77, 1.78], "Al": [2.19, 2.19, 2.2, 2.2]}}}, "hops": [{"from": "A", "to": "B", "in which": "the guest moves 1.49 Å", "top, eV": 1.78}, {"from": "B", "to": "A", "in which": "the guest moves 1.49 Å", "top, eV": 1.78}]}, "run_times": ["a perfect crystal, relaxed in r²SCAN in VASP, 5 runs (1 to 2 atoms): 42 to 171 s each on 32 vCPUs (AMD EPYC, Intel Xeon).", "a perfect crystal, relaxed in PBEsol in VASP, 4 runs (1 to 2 atoms): 27 to 61 s each on 32 vCPUs (AMD EPYC).", "a perfect crystal, relaxed in RPBE in VASP, 4 runs (1 to 2 atoms): 25 to 104 s each on 32 vCPUs (AMD EPYC, Intel Xeon).", "a perfect crystal, relaxed in r²SCAN+rVV10 in VASP, 4 runs (1 to 2 atoms): 52 to 169 s each on 32 vCPUs (AMD EPYC, Intel Xeon).", "a reference gas, relaxed in r²SCAN in VASP, with its vibrations, 2 runs (2 to 5 atoms): 197 to 443 s each on 16 vCPUs (AMD EPYC).", "a reference gas, relaxed in PBEsol in VASP, with its vibrations, 2 runs (2 to 5 atoms): 195 to 223 s each on 16 vCPUs (AMD EPYC).", "a reference gas, relaxed in RPBE in VASP, with its vibrations, 2 runs (2 to 5 atoms): 90 to 269 s each on 16 vCPUs (AMD EPYC, Intel Xeon).", "a reference gas, relaxed in r²SCAN+rVV10 in VASP, with its vibrations, 2 runs (2 to 5 atoms): 550 to 2,214 s each on 16 vCPUs (AMD EPYC).", "single points in r²SCAN and r²SCAN+rVV10 in VASP, with Bader charges by critic2, and r²SCAN's levels on the fine mesh, 4 runs (108 to 109 atoms): 3,466 to 4,420 s each on 32 vCPUs (AMD EPYC, Intel Xeon).", "a PBEsol single point in VASP, on the coarse mesh, 4 runs (108 to 109 atoms): 600 to 977 s each on 16 vCPUs (AMD EPYC).", "a RPBE single point in VASP, on the coarse mesh, 4 runs (108 to 109 atoms): 725 to 1,043 s each on 16 vCPUs (AMD EPYC, Intel Xeon).", "a search for forms and paths with the learned potential PET-MAD-S 1.6, which only proposes structures (109 atoms): 841 s on 8 vCPUs (AMD EPYC).", "a search for forms and paths with the learned potential PET-OMat-S 1.0, which only proposes structures (109 atoms): 526 s on 8 vCPUs (AMD EPYC).", "the choice of the next runs, with any further paths from the learned potential PET-MAD-S 1.6, 4 runs: 2 to 3 s each on 4 vCPUs (AMD EPYC).", "a r²SCAN single point in VASP, to screen a proposed structure, 5 runs (109 atoms): 458 to 1,123 s each on 16 vCPUs (AMD EPYC, Intel Xeon).", "a r²SCAN relaxation in VASP, with the guest's force constants (109 atoms): 1,124 s on 32 vCPUs (Intel Xeon).", "a r²SCAN search for a saddle in VASP, with the guest's force constants and a descent to its ends, 2 runs (109 atoms): 3,102 to 5,017 s each on 32 vCPUs (AMD EPYC, Intel Xeon).", "PBEsol single points in VASP, with and without spin, 2 runs (109 atoms): 1,139 to 1,634 s each on 16 vCPUs (AMD EPYC)."]}